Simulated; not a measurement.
{"material": "amorphous ZrO₂ on Ge", "family": "amorphous insulators on silicon, germanium and other cubic channels", "design": {"channel": "Ge", "host": "Zr", "guest": "Zr", "share": 0.4, "nitrogen": 0}, "what": "band alignment of amorphous ZrO₂ and Ge(001), as the mean of 10 stacks", "method": "A stack is periodic, with two abrupt interfaces on Ge(001), and has no native oxide, interlayer, hydrogen or fixed charge. The insulator has just enough extra anions to take the electrons of the faces' cut bonds. The insulator was melted and quenched between the faces by the learned potential PET-MAD, with every mass set to 25 u, under restraints that keep the channel whole, its back bonds free of anions, the anions apart and the film unpolarised. Then r²SCAN relaxed it for up to about eight steps at one k-point, with the channel's inner planes held, and lined up the two sides by the potentials at their atoms. The insulator's edges are medians over 6 cells of the glass alone, which PET-MAD quenched and r²SCAN relaxed. They are from PBE0 with 1/ε∞ of exact exchange, in one snapshot of PET-MAD's zero-point and 300 K vibrations. The channel's edges are HSE06's at r²SCAN's lattice, with the valence edge raised as spin–orbit coupling raises r²SCAN's. The code is our DFT code, but for the channel's lattice and spin–orbit shift and the glass's ε∞, which are VASP's. The optical permittivity is from r²SCAN in VASP.", "check_against_measurements": {"summary": "This method failed its check, against internal photoemission from one group on 12 channels and photoemission from seven groups on silicon. Between channels, a change in the insulator's conduction edge over the channel's valence edge was 0.68 eV off (root mean square), where 0.5 was allowed and predicting no change gives 0.70. A change of insulator was 0.69 eV off for electrons, against 0.64, and 0.87 for holes, against 0.92. Without silica, both were about twice as far off as predicting no change. Against internal photoemission, the conduction edges of insulators other than silica lay 0.5 eV too low on silicon, on average, and 0.5 eV too high on germanium. Barriers for holes were 0.7 eV too high on average, and Al₂O₃'s and HfO₂'s on silicon 0.9 to 2.3 eV too high. Nine of the alloy channels weren't compared, SiGe among them. The channel's gap, which the barrier for electrons subtracts, is unchecked, as are the density, the permittivity and the bonds.", "properties": {}}, "caveats": ["The potential feels no long-range field, and it sets where the ions near the interface end up, and so the interface's dipole. Melting eight pairs again in r²SCAN moved their mean barriers by up to 0.7 eV, and the standard errors leave that out.", "A stack has a gap if r²SCAN gives it over 0.3 eV at its one k-point. The others are averaged in, and the mean is unsound if they are the majority.", "By our own rule, a cell is partly crystallised if its cations' strongest Bragg peak is over half a perfect crystal's. Glassy ones have 0.15 to 0.4 of it, and some lie between.", "The hybrid's gaps of these glasses can miss those of real films by about 2 eV either way. Silica's is 9.9 eV against a measured 8.9 (Afanas'ev and Stesmans, 2000)."], "percent_of_stacks_with_a_gap": 100.0, "channel_gap_ev": 0.618, "values": {"electron_barrier_ev": 1.911, "hole_barrier_ev": 2.918, "insulator_gap_ev": 5.448, "density_g_cm3": 5.262, "optical_permittivity": 4.525}, "standard_errors_of_sampling": {"electron_barrier_ev": 0.09, "hole_barrier_ev": 0.088, "insulator_gap_ev": 0.046, "density_g_cm3": 0.034, "optical_permittivity": 0.04}, "standard_deviation_between_stacks_ev": 0.264, "with_the_glass_edges_from": {"r2scan": {"electron_barrier_ev": 1.485, "hole_barrier_ev": 2.157}, "hse06": {"electron_barrier_ev": 1.846, "hole_barrier_ev": 2.868}, "dielectric_dependent_pbe0_at_rest": {"electron_barrier_ev": 2.124, "hole_barrier_ev": 3.098}}, "partly_crystallised_but_counted_with_the_rest": {"stacks": "0 of 10", "cells_of_the_glass": "0 of 6"}, "definitions": "The barrier for holes is the channel's valence edge less the insulator's, and that for electrons is the insulator's conduction edge less the channel's. By our own rule, the glass's valence edge passes over one filled level for every 20 anions, which in oxides usually puts it 0.2 to 0.7 eV under the highest, and with nitrogen can put it further. Its conduction edge passes over up to as many empty levels that are spread over fewer than ten atoms.", "run_times": ["r²SCAN and HSE06 on the channel's crystal in our DFT code (8 atoms): 44 s on 16 vCPUs (Intel Xeon).", "melt, quench and vibrations of the glass with PET-MAD, 6 runs (99 atoms): 888 to 1,535 s each on 4 vCPUs (AMD EPYC, Intel Xeon).", "r²SCAN relaxation of the glass in our DFT code, 6 runs (99 atoms): 70 to 394 s each on 16 vCPUs (AMD EPYC, Intel Xeon).", "levels of the glass in our DFT code, once with HSE06 and twice with dielectric-dependent PBE0, 6 runs (99 atoms): 195 to 486 s each on 16 vCPUs (AMD EPYC, Intel Xeon).", "melt and quench of the insulator on the channel with PET-MAD, 10 runs (227 atoms): 571 to 2,848 s each on 16 vCPUs (AMD EPYC, Intel Xeon).", "r²SCAN relaxation of the stack in our DFT code, 10 runs (227 atoms): 217 to 574 s each on 16 vCPUs (AMD EPYC, Intel Xeon)."]}